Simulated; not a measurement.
{"formula": "Ta4SeS", "space_group": "P4mm", "property": "plasma frequency and Fermi velocity", "method": {"name": "r²SCAN+rVV10", "program": "The DFT code and BoltzTraP2 26.3.1", "known_error": "In our tests on 28 metals, its plasma frequencies missed the measured ones by 13% in the median and were mostly too high, most of all in the magnets Fe and FeSn, at 1.7 and 2.6 times the measured."}, "notes": ["BoltzTraP2 interpolated the bands from 2940 irreducible k-points. The sums over the Fermi surface are at 300 K, without spin–orbit coupling. The plasma frequency is Drude's, unscreened. All electrons are taken to have one mean free path λ, which isn't calculated. Correlations that make electrons heavier are left out."], "values": {"plasma_frequency_eV": 2.68, "rms_fermi_velocity_1e5_m_per_s": 2.79, "resistivity_times_mean_free_path_1e-16_ohm_m2": 22.2, "lowest_plasma_frequency_eV": 2.05, "highest_plasma_frequency_eV": 2.94, "resistivity_times_mean_free_path_along_best_axis_1e-16_ohm_m2": 18.4, "resistivity_times_mean_free_path_along_worst_axis_1e-16_ohm_m2": 38.0}, "structure": {"cell": {"a": 3.339, "c": 9.618}, "sites": [["Ta", "1a", 0, 0, 0], ["Ta", "1a", 0, 0, 0.3354], ["Ta", "1b", 0.5, 0.5, 0.1592], ["Ta", "1b", 0.5, 0.5, 0.8293], ["Se", "1a", 0, 0, 0.7019], ["S", "1b", 0.5, 0.5, 0.4342]], "relaxed_in": "r²SCAN+rVV10", "starting_structure": "a calculated one from the Materials Project"}, "ground_state": {"method": "r²SCAN+rVV10", "program": "dft", "energy_above_hull_meV_per_atom": 30, "magnetic_order": "none"}, "notes_on_the_results": {"notes": ["The plasma frequency is 2.94 eV in the ab plane and 2.05 along c, with a root mean square of 2.68. On their own k-mesh, these sums have 0.63 states per eV and atom at the Fermi level.", "The resistivity times λ is 18.4 × 10⁻¹⁶ Ω m² in the ab plane and 38.0 along c, with a harmonic mean of 22.2."]}, "run_times": {"this_property": ["r²SCAN+rVV10 single point with band energies, 2 runs (6 atoms, 392 k-points): 22 s (bands at 84 k-points) and 47 s (bands at 192 k-points) on 4 vCPUs (Intel Xeon).", "r²SCAN+rVV10 single point with band energies, 8 runs (6 atoms, 392 k-points): from 7 s (bands at 462 k-points) to 19 s (bands at 1,470 k-points) on 16 vCPUs, summing to 94 s.", "BoltzTraP2, band interpolation and Boltzmann transport, 5 runs (6 atoms, 5 bands): from 4 s (84 irreducible k-points) to 75 s (2,940 irreducible k-points) on 4 vCPUs (Intel Xeon), summing to 1.8 min.", "Together these used 37 vCPU-minutes."]}}